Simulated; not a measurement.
{"formula": "PbI2", "space_group": "R-3m", "property": "phonon spectrum", "method": {"name": "harmonic phonons by finite displacements in r²SCAN+rVV10", "program": "The DFT code for the forces and phonopy 4.13 for the interpolation, with our own scripts for the force constants and sums", "known_error": "In our tests of r²SCAN on insulators without moments, the highest optical frequency at Γ, without any longitudinal shift, was typically 1.3% from the measured one (91 crystals) and the entropy at 298 K 1.2% (62), with nine in ten within about 6 and 4%, but one soft polar mode was 30% too low."}, "notes": ["The force constants are from frozen waves at 8 distinct wavevectors, on a superlattice that is at least 17 Å across.", "The LO–TO splitting is from Born charges and ε∞ found by perturbation theory with r²SCAN.", "The optical frequencies at Γ are without the shift of the longitudinal modes.", "The sums over the modes are given whether or not the crystal survives to each temperature, and leave out anharmonicity and thermal expansion.", "An instability between the calculated wavevectors could be missed, as could a weak one to a uniform strain.", "The Debye temperature is that of a Debye spectrum with the same mean frequency, and can lie far from the usual one, which rests on the sound waves.", "The dispersion's lines are in the reciprocal axes of the conventional cell, and run from Γ up to the wave that doubles the primitive cell. A point with * is interpolated, which is least sure for the lowest branches, and can make a real mode imaginary. At ζ = 0 the longitudinal modes have their shift for that direction.", "Wavevectors q are in the reciprocal axes of the conventional cell.", "The vibrations are calculated without spin–orbit coupling, which can shift them with such heavy atoms.", "The remaining notes are on the crystal's structure and ground state.", "Without spin–orbit coupling, the gap in r²SCAN+rVV10 of a halide of Tl or Pb is typically about 10% too narrow.", "With spin–orbit coupling a gap in r²SCAN+rVV10 is usually too narrow, so it needn't be nearer the real one than the gap without."], "values": {"has_imaginary_modes": false, "highest_frequency_cm-1": 127, "optical_frequencies_at_gamma_cm-1": [60, 60, 77, 77, 96, 114], "highest_longitudinal_frequency_at_gamma_cm-1": 125, "frequencies_at_zone_boundary_cm-1": {"q = (0, 0, 3/2)": [15, 15, 29, 61, 61, 74, 74, 89, 127], "q = (0, 1/2, 1)": [23, 31, 49, 61, 61, 73, 79, 91, 112], "q = (1/2, 0, 1/2)": [28, 29, 45, 58, 62, 76, 86, 88, 106]}, "dispersion_cm-1": {"(ζ, 0, 0)": {"ζ = 0": [0, 0, 0, 60, 77, 77, 96, 112, 114], "ζ = 3/8*": [26, 28, 47, 58, 65, 76, 84, 89, 111], "ζ = 3/4": [20, 23, 36, 60, 72, 75, 89, 98, 104], "ζ = 9/8*": [16, 21, 28, 61, 75, 75, 82, 90, 120], "ζ = 3/2": [23, 31, 49, 61, 61, 73, 79, 91, 112]}, "(ζ, ζ, 0)": {"ζ = 0": [0, 0, 0, 60, 77, 77, 96, 112, 114], "ζ = 1/6*": [21, 29, 40, 62, 71, 75, 88, 96, 109], "ζ = 1/4": [26, 38, 46, 60, 69, 77, 85, 88, 103], "ζ = 1/3*": [24, 44, 45, 57, 73, 77, 86, 93, 94], "ζ = 1/2": [23, 31, 49, 61, 61, 73, 79, 91, 112]}, "(0, 0, ζ)": {"ζ = 0": [0, 0, 0, 60, 60, 77, 77, 96, 125], "ζ = 3/8*": [4, 4, 11, 60, 60, 77, 77, 95, 125], "ζ = 3/4*": [9, 9, 20, 60, 60, 77, 77, 93, 126], "ζ = 9/8*": [13, 13, 26, 60, 60, 75, 75, 90, 126], "ζ = 3/2": [15, 15, 29, 61, 61, 74, 74, 89, 127]}}, "density_of_states": {"bin_width_cm-1": 10, "percent_of_modes": [0, 5, 13, 7, 8, 4, 13, 17, 15, 8, 7, 3, 0]}, "mean_frequency_cm-1": 65, "mean_frequency_by_element_cm-1": {"Pb": 58, "I": 68}, "debye_temperature_of_the_mean_frequency_K": 124, "widest_gap_cm-1": 8, "branch_groups": [{"branches": 3, "range_cm-1": [0, 49], "kinetic_energy_percent": {"I": 51, "Pb": 49}}, {"branches": 6, "range_cm-1": [57, 127], "kinetic_energy_percent": {"I": 74, "Pb": 26}}], "zero_point_energy_meV_per_atom": 12.0, "vibrational_free_energy_meV_per_atom": {"50 K": 8, "100 K": -4, "200 K": -46, "298 K": -99, "600 K": -309, "1000 K": -647}, "vibrational_entropy_J_per_K_mol_atoms": {"50 K": 16.3, "100 K": 30.9, "200 K": 47.5, "298 K": 57.3, "600 K": 74.6, "1000 K": 87.4}, "isochoric_heat_capacity_J_per_K_mol_atoms": {"50 K": 18.5, "100 K": 23.0, "200 K": 24.4, "298 K": 24.7, "600 K": 24.9, "1000 K": 24.9}, "isochoric_specific_heat_at_298_K_J_per_g_K": 0.161, "mean_on_site_force_constant_N_per_m": {"Pb": 53, "I": 40}, "rms_displacement_along_one_axis_at_298_K_Å": {"Pb": 0.175, "I": 0.177}, "rms_displacement_along_one_axis_at_0_K_Å": {"Pb": 0.045, "I": 0.05}, "rms_displacement_by_axis_at_298_K_Å": {"Pb": {"c": 0.206, "perpendicular to c": 0.158}, "I": {"c": 0.168, "perpendicular to c": 0.182}}}, "measured": ["Measured on PbI2 (CdI2 type, P-3m1): Debye temperature 99.4 K (298 K, from elastic constants, Hill average from single-crystal constants, Brillouin scattering).", "Measured on PbI2 (CdI2 type, P-3m1): Debye temperature 99.4 K (298 K, from elastic constants, Hill average of single-crystal elastic constants, Brillouin scattering).", "Measured on PbI2 (P-3m1): heat capacity 77.36 J/(mol K) (298 K).", "Measured on PbI2 (P-3m1): heat capacity 77.56 J/(mol K) (298.15 K).", "Measured on PbI2 (CdI2 type, P-3m1): heat capacity 81.24 J/(mol K).", "Measured on PbI2 (P-3m1): highest zone-centre phonon 93.97 cm⁻¹ (film, Raman spectroscopy).", "Measured on PbI2 (layered hexagonal, P-3m1): highest zone-centre phonon 94.1 cm⁻¹ (film, 300 K, Raman).", "Measured on PbI2 (P-3m1): standard entropy 42.3 cal/(mol K) (single crystal, 298 K).", "Measured on PbI2 (hexagonal, P-3m1): standard entropy 174.9 J/(mol K), or 58.3 J/(K·mol of atoms) (298 K).", "Measured on PbI2 (trigonal, P-3m1): standard entropy 175 J/(mol K)."], "structure": {"cell": {"a": 4.561, "c": 21.282}, "sites": [["Pb", "3a", 0, 0, 0], ["I", "6c", 0, 0, 0.245]], "relaxed_in": "r²SCAN+rVV10", "starting_structure": "a measured one from the Crystallography Open Database"}, "ground_state": {"method": "r²SCAN+rVV10", "program": "dft", "energy_above_hull_meV_per_atom": 0, "magnetic_order": "none"}, "notes_on_the_results": {"notes": ["The zone's boundary is listed only where a wave doubles the cell. The softest mode there has 51% of its kinetic energy on Pb and 49% on I, and moves the atoms mostly perpendicular to c. Pb moves furthest."]}, "run_times": {"this_property": ["r²SCAN+rVV10 single point, 16 runs: from 6 s (3 atoms, 256 k-points) to 31 s (6 atoms, 128 k-points) on 4 vCPUs (AMD EPYC), summing to 6.7 min.", "r²SCAN+rVV10 single point, 12 runs (12 atoms, 64 k-points): 14 to 20 s each on 16 vCPUs (AMD EPYC), summing to 3.4 min.", "r²SCAN DFPT permittivity and Born charges with their ground state (3 atoms, 108 k-points, further k-points of its own for the field's response): 24 s on 4 vCPUs (AMD EPYC).", "phonopy, phonon spectrum and thermal properties from given force constants (3 atoms): 2 s on 4 vCPUs (Intel Xeon).", "phonopy, phonon density of states from given force constants (3 atoms): 1 s on 4 vCPUs (Intel Xeon).", "phonopy, phonon dispersion from given force constants (3 atoms): 2 s on 4 vCPUs (Intel Xeon).", "Together these used 82 vCPU-minutes."]}}